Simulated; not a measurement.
{"formula": "Hf3Zr2Sn", "space_group": "Cmmm", "property": "optical response and colour of a metal", "method": {"name": "r²SCAN", "program": "dft", "known_error": "In our tests on 21 metals, its reflectance near 633 nm missed the measured one by 4 percentage points in the median, but by 19 to 28 in copper, TiN and AuAl₂, and in an earlier test by 38 in VN."}, "notes": ["The spectrum is that of independent particles, without local fields or spin–orbit coupling. The free electrons' damping isn't calculated, but taken as 0.1 eV. The transitions between bands are smeared by 0.1 eV, and their lifetimes, which would smooth peaks and dips, are left out.", "A reflectance is a flat surface's at normal incidence, and the colour is that of its mirror reflection in daylight. They and ε are means over polarisations. The film is free-standing and has that mean ε, and the sunlight is AM1.5G. The sphere is far smaller than the wavelength, and a value for a range is a mean over photon energy. The dip is the lowest clear local minimum from 390 to 750 nm, and its place is only rough.", "The lowest plasmon is taken as the first energy at which ε₁ rises through zero with an ε₂ under 2, or under 5 if that zero is sharp. The strongest peak of energy loss can lie far higher. Over 8 eV ε₁ often grazes zero, so the plasmon can be many eV wide, and another zero could have counted. Its energy hasn't been tested against measurement."], "values": {"unscreened_plasma_energy_of_free_electrons_eV": 2.91, "least_unscreened_plasma_energy_over_polarisations_eV": 2.38, "polarisation_of_plasmon_and_onset": "along a", "lowest_plasmon_eV": 16.84, "interband_onset_eV": null, "reflectance_percent": {"450 nm": 53, "550 nm": 49, "633 nm": 52, "650 nm": 54}, "permittivity_at_633_nm": {"ε1": -0.88, "ε2": 17}, "dip_in_reflectance": {"wavelength_nm": 550, "reflectance_percent": 49}, "interband_ε2": {"0.5 eV": 78, "0.75 eV": 63, "1 eV": 49, "1.25 eV": 38, "1.5 eV": 28, "2 eV": 16, "3 eV": 17, "5 eV": 9.6}, "plasmonic_quality_−ε1/ε2_at_633_nm": 0.05, "colour_CIELAB": {"L*": 76, "a*": 3, "b*": -3, "C*": 5}, "sunlight_absorbed_by_an_opaque_piece_percent": 41, "daylight_through_a_10_nm_film_percent": 26, "width_of_hyperbolic_range_eV": 0.0, "absorption_of_a_small_sphere_in_water_um2_per_um3": {"400 to 700 nm": 14, "700 to 1350 nm": 4.7}, "mean_interband_ε2_from_800_to_2500_nm": 49}, "structure": {"cell": {"a": 4.369, "b": 14.179, "c": 4.312}, "sites": [["Hf", "2a", 0, 0, 0], ["Hf", "4i", 0, 0.3324, 0], ["Zr", "4j", 0, 0.1688, 0.5], ["Sn", "2c", 0.5, 0, 0.5]], "relaxed_in": "r²SCAN", "starting_structure": "a calculated one from the Alexandria database"}, "ground_state": {"method": "r²SCAN", "program": "dft", "energy_above_hull_meV_per_atom": 91, "magnetic_order": "none"}, "notes_on_the_results": {"notes": ["The free electrons' plasma energy is 2.91 eV (3.3 along a, 2.4 along b and 2.9 along c). The plasmon is given for light polarised along a, where the crystal conducts best. That polarisation's ε₁ first rises through zero at 1.92 eV, but with an ε₂ of 17 that is too damped to count as a plasmon. The lowest zero that is sharp, or has little loss, is the plasmon at 16.84 eV.", "For light polarised along a, the ε₂ of the transitions between bands is already over 1 at 0.3 eV, the lowest energy that is looked at, so no onset is given. A clear window, in which it stays under 1 just above the plasmon, is looked for only where the plasmon lies under 5 eV.", "At 633 nm, by axis, ε is 0.63 + 17i along a, −2.2 + 17i along b and −1.0 + 16i along c. Depending on the polarisation, it reflects 51% along a, 54% along b and 51% along c, a contrast of 3 points.", "The absorption of a small sphere of it in water has no strong, clear peak between 0.5 and 5 eV, but rises to 55 μm² per μm³ by 5 eV. The sphere's plasmon needs ε₁ near −3.5 and a small ε₂.", "From 0.3 eV, the lowest energy that is looked at, to 1.22 eV, ε₁ is negative for one polarisation and positive for another, and that is the widest of several such stretches. But to count as hyperbolic it has to be larger in size than ε₂ in both, and no such range is 0.05 eV wide. Within that stretch it comes nearest at 0.83 eV, where ε is −19 + 63i along a, 17 + 59i along b and −3.0 + 57i along c."]}, "run_times": {"this_property": ["r²SCAN single point with independent-particle optics (6 atoms, 450 k-points, 123 bands, k·p interpolation between the k-points): 2.5 min on 4 vCPUs (Intel Xeon)."]}}